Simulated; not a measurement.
{"formula": "Ti5NbPt2", "space_group": "P-4m2", "property": "plasma frequency and Fermi velocity", "method": {"name": "r²SCAN", "program": "The DFT code and BoltzTraP2 26.3.1", "known_error": "In our tests on 28 metals, its plasma frequencies missed the measured ones by 13% in the median and were mostly too high, most of all in the magnets Fe and FeSn, at 1.7 and 2.6 times the measured."}, "notes": ["BoltzTraP2 interpolated the bands from 250 irreducible k-points. The sums over the Fermi surface are at 300 K, without spin–orbit coupling. The plasma frequency is Drude's, unscreened. All electrons are taken to have one mean free path λ, which isn't calculated. Correlations that make electrons heavier are left out.", "These are the figures of the magnetic order that is given, and can change much with that order."], "caution": "The crystal's structure or ground state is in some doubt; see the notes after the results.", "structure": {"cell": {"a": 5.087, "c": 4.991}, "sites": [["Ti", "1a", 0, 0, 0], ["Ti", "4k", 0.2508, 0.5, 0.2463], ["Nb", "1d", 0, 0, 0.5], ["Pt", "2g", 0, 0.5, 0.7491]], "relaxed_in": "r²SCAN", "starting_structure": "a calculated one from the Open Quantum Materials Database"}, "values": {"plasma_frequency_eV": 3.29, "rms_fermi_velocity_1e5_m_per_s": 3.2, "resistivity_times_mean_free_path_1e-16_ohm_m2": 15.5, "lowest_plasma_frequency_eV": 2.93, "highest_plasma_frequency_eV": 3.46, "resistivity_times_mean_free_path_along_best_axis_1e-16_ohm_m2": 14.3, "resistivity_times_mean_free_path_along_worst_axis_1e-16_ohm_m2": 18.7}, "ground_state": {"method": "r²SCAN", "program": "dft", "energy_above_hull_meV_per_atom": 0, "magnetic_order": "antiferromagnetic"}, "notes_on_the_results": {"notes": ["The plasma frequency is 3.46 eV in the ab plane and 2.93 along c, with a root mean square of 3.29. On their own k-mesh, these sums have 0.65 states per eV and atom at the Fermi level.", "The resistivity times λ is 14.3 × 10⁻¹⁶ Ω m² in the ab plane and 18.7 along c, with a harmonic mean of 15.5.", "The remaining notes are on the crystal's structure and ground state.", "DFT often gives a metal weak moments that the real one lacks, so this one's may not be real."]}, "run_times": {"this_property": ["r²SCAN single point with band energies, 3 runs (8 atoms, 686 k-points, spin-polarised): from 33 s (bands at 112 k-points) to 44 s (bands at 320 k-points) on 16 vCPUs (AMD EPYC), summing to 1.9 min.", "BoltzTraP2, band interpolation and Boltzmann transport, 2 runs (8 atoms, 16 bands): 6 s (112 irreducible k-points) and 6 s (250 irreducible k-points) on 4 vCPUs (AMD EPYC).", "Together these used 32 vCPU-minutes."]}}